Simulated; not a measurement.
{"formula": "YMn4Ge6", "space_group": "I-42m", "property": "Bader charges", "method": {"name": "r²SCAN, with Bader's analysis of the density", "program": "our DFT code", "known_error": "In our tests on over 100 crystals, our DFT code's and VASP's mean charges of an element differed by 0.01 e in the median, and by about 0.3 e at most, in perchlorates, where our DFT code's match a calculation with all the electrons."}, "notes": ["A Bader charge is not an oxidation state: in a salt it's usually smaller, and in an alloy it also counts how the atoms share the space.", "Our own script averages the atoms' charges, and gives any maximum of the density on a bond between two like atoms of a non-metal or metalloid to those atoms.", "Electrons between the atoms, as in an electride, count as an atom's unless the density has a maximum there.", "The remaining notes are on the crystal's structure and ground state.", "r²SCAN can give a metal moments that are too large, or that the real one lacks, and can choose the wrong order."], "caution": "The crystal's structure or ground state is in some doubt; see the notes after the results.", "values": {"mean_charges_e": {"Y": 1.71, "Mn": 0.2, "Ge": -0.42}, "mean_basin_volumes_Å3": {"Y": 15.8, "Mn": 12.2, "Ge": 19.8}}, "structure": {"cell": {"a": 6.449, "c": 8.828}, "sites": [["Y", "2a", 0, 0, 0], ["Mn", "8i", 0.1586, 0.1586, 0.4172], ["Ge", "4c", 0, 0.5, 0], ["Ge", "8i", 0.1955, 0.1955, 0.6986]], "relaxed_in": "r²SCAN", "starting_structure": "a calculated one from the Open Quantum Materials Database"}, "ground_state": {"method": "r²SCAN", "program": "our DFT code", "energy_above_hull_meV_per_atom": 189, "magnetic_order": "antiferromagnetic"}, "notes_on_the_results": {"notes": ["The remaining notes are on the crystal's structure and ground state.", "In its magnetic order, a distortion shifts atoms by up to 0.04 Å, which is averaged out in the structure that is given."]}, "run_times": {"this_property": ["Our DFT code, r²SCAN single point with Bader charges (22 atoms, 256 k-points, spin-polarised): 1.9 min on 16 vCPUs (Intel Xeon)."]}}